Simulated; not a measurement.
{"film": "amorphous In–Ga–Zn oxide (In:Ga:Zn = 1:3:6)", "defect": "one added H", "method": "Plane-wave PAW DFT in VASP 6.6.1, with the potentials In_d, Ga_d_GW, Zn, O and H, at 450 eV, in a periodic amorphous cell of about 72 metal atoms, made self-consistent at the one k-point (¼, ¼, ¼). Each run begins with a rough one in PBEsol, which in a charged cell gives a BRMIX warning, as it starts from neutral atoms. Every run is a single point at a structure that r²SCAN relaxed in our DFT code, in a cell that a learned potential had quenched. A defect's structure is a minimum from a search about one site. It needn't be the lowest there, nor its charge the stable one. The cell has one defect for about 100 O, and a uniform background cancels any charge. Its O are matched to the perfect film's by the least movement, which also names any vacant site, and a distance from the defect is from the nearest of that site and its H. r²SCAN and LAK are meta-GGAs, and HSE06 is a screened hybrid. A quadrupole coupling, as NMR sees it, is C_Q = eQV_zz/h, where V_zz is the largest principal value in size of the electric field gradient at the nucleus, with the atoms at rest and no spin. η is that tensor's asymmetry, from 0 to 1, and near 1 the sign of C_Q means little. Q is 2.85783 for ²H, −25.58 for ¹⁷O, 772 for ¹¹⁵In, 107 for ⁷¹Ga and 122 for ⁶⁷Zn, in mb (Pyykkö, Mol. Phys. 116, 1328, 2018), the last good to 8%. The cores are frozen, so their polarisation is left out. The atoms described are any H, any hydroxyl's O, the nearest metal to any H on metal and, where electrons are trapped, the nearby metal or pair of metals whose spheres gain most s electrons in r²SCAN. Beside an H, those must also match the metals that hold the electrons in our DFT code. If that leaves no O or no metal, the most changed one is added, which is that within 4 Å whose 1s level the defect moves most, up or down. In, Ga and Zn count as bonded to O within 2.65, 2.35 and 2.5 Å, and to H within 2.45, 2.2 and 2.25, and H to O within 1.3.", "film's_making": "The film is modelled by 8 cubic, periodic and stoichiometric cells of 154 atoms, with no surface and no hydrogen of their own. A learned potential cooled each from a melt, at 10 K/ps from 1,900 to 700 K, at no pressure. r²SCAN relaxed the cells to zero pressure, though a cube keeps a shear stress of about 1 GPa, and aged them: it put a vacancy (neutral, and +2) or a proton at each O, or a hydride beside each metal atom, relaxed, undid that and relaxed again, and kept any form that was over 0.04 eV lower with no O–O or metal–metal bond. A wider search can still find lower ones. A sputtered or ALD film isn't made so, and its structure may differ.", "known_errors": "Against PySCF's r²SCAN with all electrons in 11 small molecules, the gradients at In, Ga and Zn were on average 10 to 12% too small with the usual potentials, and 2 to 4% with semicore ones, which free the next s and p shells. With either they were about 4% too small at O, and 3% too large at H. In four cells of amorphous InGaZnO₄, semicore potentials raised In's by 10%, Ga's by 9% and Zn's by 4%. No value here is corrected for that. In five defects' cells with the usual potentials, a cutoff of 600 eV or four k-points moved an element's in r²SCAN by under 1% on average. No larger cell was tried, and no second code has repeated a film.", "lab_check": "Against seven measured couplings of Zn, Ga and O in crystalline oxides and hydroxides, r²SCAN's median miss was 20%, which misses our bar of 15%, LAK's 20% and HSE06's 18%. r²SCAN's were 20 to 26% too small at three Ga, 43% at the one Zn, and up to 17% too large at three O. With semicore potentials, which we tried afterwards, its median miss was 18%. We found none at In or H, or in a film.", "series": "Quadrupole couplings: added H atoms in amorphous In–Ga–Zn oxide (In:Ga:Zn = 1:3:6)", "cell": {"name": "cell 5, site 107", "atoms_with_no_defect": "In7 Ga21 Zn42 O84", "side_Å": 12.36, "film's_density_g/cm³": 5.44}, "charge": "−1", "hydrogen_is": "H on metal", "atoms_within_4_Å_of_the_defect_or_described_below,_by_their_numbers_in_this_cell,_xyz_in_Å": "H 154: 0.00 0.00 0.00; Zn 33: -1.12 1.19 0.27; Zn 34: 1.46 0.86 0.02; O 110: 0.54 -2.07 -0.90; O 128: 0.68 1.96 1.47; O 89: -2.79 0.24 -0.49; Ga 15: -0.33 -1.54 -2.39; O 102: -1.22 2.31 -1.36; Zn 39: 0.20 1.74 -2.57; O 147: 1.92 1.82 -1.63; O 90: 3.09 -0.13 -0.37; O 123: -0.40 0.04 -3.23; Ga 20: -2.93 -1.60 -0.29; O 153: -1.96 -2.63 0.79; Zn 50: -0.19 -3.35 0.38; O 142: -0.61 -0.05 3.38; O 97: -2.38 1.87 1.63; In 0: 2.65 -2.09 -0.86; Ga 10: 0.45 1.49 3.23; O 122: -2.17 -2.04 -2.08; Zn 47: -2.39 0.36 2.94; Zn 52: -2.86 1.35 -2.14", "about_this_form": ["This form came from a search for H on metal, which usually isn't the lowest at this charge: in r²SCAN a hydroxyl beside a metal–metal bond is often lower."], "nuclei": [{"nucleus": "²H of atom 154", "is": "an H on metal", "neighbours_(and_how_many_O_each_metal_has)": "Zn at 1.65 Å (4 O), Zn at 1.70 Å (3 O); nearest O at 2.32 and 2.54 Å", "C_Q_MHz": {"r²SCAN": 0.042, "LAK": 0.043, "HSE06": 0.044}, "η": {"r²SCAN": 0.97, "LAK": 0.98, "HSE06": 0.95}}, {"nucleus": "¹⁷O of atom 128", "is": "the most changed O within 4 Å", "neighbours_(and_how_many_O_each_metal_has)": "Ga at 1.84 Å (4 O), Zn at 1.94 Å (4 O), Zn at 1.98 Å (3 O), Zn at 2.30 Å (4 O)", "from_the_defect_Å": 2.55, "in_the_perfect_film": "Ga at 1.88 Å (4 O), Zn at 2.00 Å (4 O), Zn at 2.06 Å (5 O), Zn at 2.09 Å (4 O)", "moved_from_there_Å": 0.22, "in_the_perfect_film_in_r²SCAN": {"C_Q_MHz": 2.86, "η": 0.42}, "C_Q_MHz": {"r²SCAN": -3.14, "LAK": -3.0, "HSE06": -3.26}, "η": {"r²SCAN": 0.88, "LAK": 0.84, "HSE06": 0.89}}, {"nucleus": "⁶⁷Zn of atom 33", "is": "the nearest metal to an H on metal", "neighbours": "O at 1.98, 1.99, 2.07 and 2.30 Å; H at 1.65 Å; nearest metal Zn at 2.61 Å", "from_the_defect_Å": 1.65, "in_the_perfect_film": "O at 1.92, 1.99, 2.00 and 2.05 Å; nearest metal Zn at 3.04 Å", "moved_from_there_Å": 0.21, "in_the_perfect_film_in_r²SCAN": {"C_Q_MHz": 27.9, "η": 0.22}, "C_Q_MHz": {"r²SCAN": -16.9, "LAK": -17.5, "HSE06": -18.0}, "η": {"r²SCAN": 0.73, "LAK": 0.71, "HSE06": 0.71}}], "other_atoms_within_4_Å": {"columns": "the atom (and its neighbours), its distance from the defect in Å, C_Q in MHz in the perfect film in r²SCAN, the same here in r²SCAN, LAK and HSE06, and η here in r²SCAN", "rows": ["Zn 34 (3 O and 1 H, was 5 O) 1.70 16.5 -21.8 -22.0 -22.7 0.39", "O 110 (InGaZn) 2.32 -3.84 5.63 5.36 5.78 0.60", "O 89 (InGaZn2) 2.84 2.29 -2.68 -2.63 -2.76 0.87", "Ga 15 (4 O) 2.86 -19.5 -26.5 -26.6 -27.8 0.43", "O 102 (Zn4) 2.94 -1.64 -2.13 -2.08 -2.15 0.43", "Zn 39 (4 O) 3.10 -18.4 14.3 14.6 14.6 0.91", "O 147 (Zn4) 3.11 1.16 2.32 2.26 2.35 0.35", "O 90 (InZn3) 3.11 -2.88 1.92 1.83 -2.04 0.98", "O 123 (GaZn2, was GaZn3) 3.26 -2.63 4.79 4.41 4.96 0.72", "Ga 20 (4 O, was 5 O) 3.35 27.8 -27.7 -27.9 -29.0 0.95", "O 153 (GaZn2) 3.38 4.97 4.85 4.54 5.04 0.77", "Zn 50 (4 O, was 5 O) 3.38 11.7 -13.7 -14.1 -14.3 0.87", "O 142 (Ga2Zn) 3.44 5.38 5.42 4.99 5.64 0.65", "O 97 (InZn3) 3.44 -1.84 1.56 1.53 -1.66 0.98", "In 0 (5 O) 3.49 -138 -153 -152 -160 0.43", "Ga 10 (4 O) 3.59 -12.2 13.7 13.7 14.1 0.53", "O 122 (InGa2Zn) 3.63 -1.93 -2.11 -2.03 -2.22 0.71", "Zn 47 (4 O) 3.81 -18.8 -18.6 -18.7 -19.4 0.73", "Zn 52 (4 O, was 5 O) 3.82 32.4 50.0 51.1 50.0 0.05"]}, "run_times": ["r²SCAN ground state, with core levels and field gradients, in VASP, 2 runs (154 to 155 atoms): 549 to 551 s each on 16 vCPUs (AMD EPYC).", "LAK ground state, with core levels and field gradients, in VASP (155 atoms): 527 s on 16 vCPUs (Intel Xeon).", "HSE06 ground state, with core levels and field gradients, in VASP (155 atoms): 2,843 s on 16 vCPUs (AMD EPYC)."]}